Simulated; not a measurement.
{"material": "amorphous In₆₃Ge₂₄Zn₁₃ oxide", "family": "amorphous oxide semiconductors", "design": {"base": "In", "second": "Zn", "second_percent": 13, "third": "Ge", "third_percent": 24, "fourth": null, "fourth_percent": 0}, "nominal_atomic_percent": {"Ge": 9.39, "In": 24.66, "O": 60.86, "Zn": 5.09}, "method": "One cell of this glass, which learned potentials quenched from the melt and DFT then relaxed. One cell's values scatter about the glass's. Springs kept the hot anions from pairing. So fast a quench leaves more disorder than a real glass has, and the composition may really crystallise or unmix. VASP then calculated the cells in r²SCAN+rVV10 at one k-point, without spin. A cell counts as relaxed if no force is over 0.15 eV/Å. A learned potential proposes how the ions follow a strain or a field, and directions in which it slides are pinned. That can leave one cell's modulus a fifth too high. The moduli are Voigt's averages, an upper bound. Neighbours are counted within 1.32 times the cation's usual distance to its three nearest anions, and their means are over the cations. The mean bond length averages each kind of bond's median. The formation energy is from the elements' crystals and molecules, whose runs had their own cutoff and k-meshes, with no correction. The electrons' responses are plain r²SCAN's. ε∞ is from our DFT code, by perturbation theory on a 3×3×3 mesh, with the cells as VASP had relaxed them. The ions' part of κ is VASP's, with Born charges from a finite field at one k-point. The spectrum is VASP's, of independent electrons on a 3×3×3 mesh, with the empty bands raised by HSE06's shift. Tauc's line is fitted where α is 30,000 to 200,000 per cm, and no gap is given where it ends well below the cells' lowest transitions. The index is at 633 nm, from our DFT code's ε∞, with that spectrum's dispersion.", "check_against_measurements": {"summary": "Against measurements on dense films and bulk glasses of oxides and oxynitrides, this method's mean error, and its root-mean-square error in a change, were: density 1% low and 5% (45 cases); Young's modulus 18% low and 21% (29 cases); index 1% high and 3% (34 cases); dielectric constant κ 3% low and 37% (76 cases); Tauc gap 13% low and 23% (31 cases, and 1 with no value). Over amorphous materials of all sorts, they were 1% high and 2% for 50 bond lengths, and 1% high and 13% for 53 coordination numbers. No formation energy or thermal conductivity was compared. Those cases had ε∞ from VASP's finite field at one k-point, so the index and κ with our DFT code's ε∞ haven't been compared with measurements.", "properties": {"density": {"bar": "met", "least_change_taken_as_resolved": "12%"}, "Young's modulus": {"bar": "missed, with an error in a change of 21% (23% among films), against a bar of 11% and 64% for predicting no change", "least_change_taken_as_resolved": "26%"}, "refractive index": {"bar": "missed, with an error in a change of 4.1% among films, against a bar of 3.5% and 19% for predicting no change", "least_change_taken_as_resolved": "7%"}, "dielectric constant κ": {"bar": "missed, with an error in a change of 37% (45% among films), against a bar of 15% and 90% for predicting no change", "least_change_taken_as_resolved": "57%"}, "mean bond length": {"bar": "missed, with an error in a change of 2.7% among films, against a bar of 2% and 22% for predicting no change", "least_change_taken_as_resolved": "4%"}, "mean coordination number": {"bar": "missed, with an error in a change of 13% (15% among films), against a bar of 10% and 69% for predicting no change", "least_change_taken_as_resolved": "17%"}}}, "atoms_in_the_cell": {"Ge": 9, "In": 24, "O": 59, "Zn": 5}, "density_g_per_cm3": 6.142, "youngs_modulus_gpa": 104.145, "mean_coordination": 5.132, "mean_bond_length_angstrom": 2.059, "formation_energy_ev_per_atom": -1.774, "static_dielectric_constant": 12.33, "refractive_index": 2.059, "bulk_modulus_gpa": 101.441, "shear_modulus_gpa": 39.185, "electronic_dielectric_constant": 4.044, "hse06_gap_between_levels_at_gamma_ev": 2.638, "failures": [], "structure_from_the_learned_potential": {"cubic_cell_side_angstrom": 10.835, "positions_angstrom": {"Ge": [[1.949, 3.896, 8.647], [5.122, 5.401, 1.593], [0.301, 10.734, 8.305], [7.51, 0.532, 10.372], [0.832, 7.14, 10.318], [1.429, 9.243, 6.058], [6.797, 8.015, 5.918], [6.438, 4.968, 7.046], [0.674, 2.601, 2.546]], "In": [[7.234, 0.22, 3.088], [9.792, 5.058, 7.848], [3.319, 3.272, 0.469], [4.783, 10.812, 0.947], [6.37, 2.339, 5.398], [0.639, 6.202, 5.623], [5.083, 7.943, 3.194], [9.006, 10.653, 6.073], [0.619, 2.614, 6.208], [9.334, 8.04, 8.633], [7.295, 3.305, 1.589], [7.275, 8.345, 0.686], [4.353, 10.668, 5.271], [10.382, 2.793, 10.396], [5.74, 9.78, 8.303], [3.477, 4.147, 5.902], [9.827, 5.713, 1.767], [2.39, 9.678, 2.727], [1.967, 5.987, 2.749], [9.024, 3.322, 4.523], [9.781, 8.509, 3.531], [10.671, 10.422, 0.572], [3.31, 6.938, 7.77], [4.518, 1.946, 8.524]], "O": [[2.455, 6.958, 9.743], [7.754, 7.632, 4.511], [4.098, 0.221, 3.022], [4.298, 2.463, 5.004], [3.21, 9.489, 0.778], [4.694, 5.484, 6.861], [8.75, 7.522, 1.909], [10.381, 6.171, 9.588], [8.872, 10.334, 4.019], [1.892, 5.302, 7.529], [0.386, 9.696, 2.376], [8.625, 10.167, 0.271], [10.485, 1.717, 1.406], [8.4, 1.932, 6.237], [0.11, 8.738, 10.02], [4.627, 8.131, 8.766], [9.499, 10.056, 8.142], [6.216, 9.451, 2.243], [2.154, 7.63, 6.14], [0.752, 6.794, 1.173], [0.05, 2.229, 4.168], [0.555, 0.76, 9.787], [0.528, 4.316, 2.286], [10.628, 9.109, 5.498], [1.601, 9.673, 7.77], [7.117, 4.438, 5.453], [3.036, 7.759, 3.201], [7.492, 2.284, 3.48], [6.374, 4.846, 0.455], [4.12, 1.491, 10.532], [6.201, 9.902, 10.396], [6.585, 0.917, 8.818], [8.637, 1.836, 9.785], [4.393, 0.225, 7.333], [5.19, 8.494, 5.289], [10.289, 4.345, 5.855], [5.886, 3.151, 7.341], [2.359, 10.22, 4.926], [2.445, 2.742, 7.219], [5.301, 7.211, 1.038], [8.454, 4.658, 2.995], [5.525, 5.875, 3.279], [7.362, 9.324, 6.951], [6.816, 1.24, 1.064], [7.779, 7.346, 9.771], [0.091, 3.36, 8.302], [6.946, 6.692, 7.063], [1.438, 3.721, 10.372], [6.306, 0.318, 4.984], [0.084, 0.76, 6.763], [7.786, 4.522, 8.297], [5.052, 3.427, 2.0], [0.031, 6.7, 3.705], [9.959, 6.899, 6.98], [2.334, 2.23, 2.154], [3.683, 3.806, 9.197], [2.126, 4.961, 4.633], [8.982, 4.256, 0.355], [3.378, 5.273, 1.293]], "Zn": [[7.336, 5.828, 4.005], [7.787, 2.388, 8.091], [4.007, 2.226, 3.143], [3.918, 7.969, 10.638], [7.78, 5.467, 10.116]]}}, "structure_relaxed_by_dft": {"cubic_cell_side_angstrom": 10.816, "positions_angstrom": {"Ge": [[1.952, 3.89, 8.636], [5.115, 5.402, 1.585], [0.313, 10.704, 8.31], [7.491, 0.526, 10.35], [0.824, 7.133, 10.294], [1.423, 9.227, 6.05], [6.781, 8.007, 5.921], [6.429, 4.955, 7.033], [0.674, 2.585, 2.545]], "In": [[7.225, 0.216, 3.076], [9.773, 5.048, 7.839], [3.319, 3.274, 0.469], [4.766, 10.797, 0.939], [6.376, 2.33, 5.383], [0.639, 6.185, 5.612], [5.074, 7.937, 3.207], [9.005, 10.644, 6.061], [0.615, 2.604, 6.214], [9.29, 8.041, 8.597], [7.286, 3.296, 1.576], [7.255, 8.337, 0.69], [4.339, 10.68, 5.262], [10.368, 2.785, 10.382], [5.721, 9.769, 8.283], [3.485, 4.125, 5.886], [9.81, 5.703, 1.75], [2.38, 9.666, 2.721], [1.96, 5.975, 2.745], [9.02, 3.329, 4.509], [9.759, 8.497, 3.525], [10.649, 10.402, 0.576], [3.307, 6.924, 7.747], [4.511, 1.954, 8.506]], "O": [[2.449, 6.943, 9.713], [7.72, 7.644, 4.489], [4.1, 0.208, 3.019], [4.291, 2.424, 5.001], [3.184, 9.476, 0.765], [4.691, 5.495, 6.822], [8.725, 7.501, 1.908], [10.347, 6.151, 9.581], [8.868, 10.327, 4.007], [1.877, 5.295, 7.514], [0.38, 9.669, 2.377], [8.602, 10.149, 0.304], [10.45, 1.7, 1.413], [8.413, 1.941, 6.228], [0.096, 8.734, 9.998], [4.629, 8.109, 8.741], [9.472, 10.07, 8.152], [6.2, 9.437, 2.244], [2.153, 7.611, 6.119], [0.753, 6.785, 1.171], [0.062, 2.221, 4.175], [0.576, 0.771, 9.786], [0.527, 4.3, 2.269], [10.594, 9.081, 5.501], [1.599, 9.619, 7.776], [7.107, 4.43, 5.433], [3.03, 7.748, 3.19], [7.492, 2.276, 3.467], [6.35, 4.83, 0.433], [4.092, 1.487, 10.504], [6.181, 9.883, 10.372], [6.567, 0.929, 8.794], [8.629, 1.824, 9.777], [4.368, 0.231, 7.321], [5.165, 8.486, 5.312], [10.273, 4.34, 5.852], [5.851, 3.149, 7.306], [2.348, 10.204, 4.913], [2.457, 2.727, 7.219], [5.294, 7.206, 1.038], [8.447, 4.655, 2.98], [5.512, 5.864, 3.281], [7.371, 9.309, 6.957], [6.781, 1.245, 1.053], [7.753, 7.346, 9.755], [0.088, 3.343, 8.289], [6.971, 6.674, 7.054], [1.44, 3.713, 10.362], [6.31, 0.307, 4.986], [0.123, 0.737, 6.749], [7.769, 4.5, 8.285], [5.049, 3.42, 1.996], [0.03, 6.691, 3.698], [9.952, 6.893, 6.973], [2.333, 2.201, 2.145], [3.698, 3.835, 9.187], [2.127, 4.934, 4.617], [8.96, 4.235, 0.351], [3.366, 5.269, 1.288]], "Zn": [[7.336, 5.828, 3.993], [7.794, 2.382, 8.08], [4.011, 2.218, 3.132], [3.907, 7.951, 10.613], [7.759, 5.467, 10.098]]}}, "run_times": ["r²SCAN response to a field in our DFT code, 4 runs (97 to 100 atoms): 27 to 33 s each on one H100."]}